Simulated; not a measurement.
{"formula": "Y2Rh3IrGe4", "space_group": "P-4m2", "property": "optical response and colour of a metal", "method": {"name": "r²SCAN", "program": "dft", "known_error": "In our tests on 21 metals, its reflectance near 633 nm missed the measured one by 4 percentage points in the median, but by 19 to 28 in copper, TiN and AuAl₂, and in an earlier test by 38 in VN."}, "notes": ["The spectrum is that of independent particles, without local fields or spin–orbit coupling. The free electrons' damping isn't calculated, but taken as 0.1 eV. The transitions between bands are smeared by 0.1 eV, and their lifetimes, which would smooth peaks and dips, are left out.", "A reflectance is a flat surface's at normal incidence, and the colour is that of its mirror reflection in daylight. They and ε are means over polarisations. The film is free-standing and has that mean ε, and the sunlight is AM1.5G. The sphere is far smaller than the wavelength, and a value for a range is a mean over photon energy.", "The lowest plasmon is taken as the first energy at which ε₁ rises through zero with an ε₂ under 2, or under 5 if that zero is sharp. The strongest peak of energy loss can lie far higher. Over 8 eV ε₁ often grazes zero, so the plasmon can be many eV wide, and another zero could have counted. Its energy hasn't been tested against measurement."], "structure": {"cell": {"a": 4.115, "c": 10.294}, "sites": [["Y", "2g", 0, 0.5, 0.2519], ["Rh", "1a", 0, 0, 0], ["Rh", "1b", 0.5, 0.5, 0], ["Rh", "1c", 0.5, 0.5, 0.5], ["Ir", "1d", 0, 0, 0.5], ["Ge", "2g", 0, 0.5, 0.6289], ["Ge", "2g", 0, 0.5, 0.8728]], "relaxed_in": "r²SCAN", "starting_structure": "a guess, made by putting other elements into another crystal's structure, and relaxing or resizing it with learned potentials"}, "values": {"unscreened_plasma_energy_of_free_electrons_eV": 3.85, "least_unscreened_plasma_energy_over_polarisations_eV": 3.41, "polarisation_of_plasmon_and_onset": "along c", "lowest_plasmon_eV": 15.16, "interband_onset_eV": null, "reflectance_percent": {"450 nm": 44, "550 nm": 47, "633 nm": 52, "650 nm": 53}, "permittivity_at_633_nm": {"ε1": 0.69, "ε2": 16}, "interband_ε2": {"0.5 eV": 43, "0.75 eV": 37, "1 eV": 27, "1.25 eV": 22, "1.5 eV": 18, "2 eV": 16, "3 eV": 10, "5 eV": 8.7}, "colour_CIELAB": {"L*": 75, "a*": 2, "b*": 5, "C*": 5}, "sunlight_absorbed_by_an_opaque_piece_percent": 45, "daylight_through_a_10_nm_film_percent": 30, "width_of_hyperbolic_range_eV": 0.0, "absorption_of_a_small_sphere_in_water_um2_per_um3": {"400 to 700 nm": 19, "700 to 1350 nm": 5.6}, "mean_interband_ε2_from_800_to_2500_nm": 29}, "ground_state": {"method": "r²SCAN", "program": "dft", "energy_above_hull_meV_per_atom": 1, "magnetic_order": "none"}, "notes_on_the_results": {"notes": ["The free electrons' plasma energy is 3.85 eV (3.4 across c and 4.6 along c). The plasmon is given for light polarised along c, where the crystal conducts best. That polarisation's ε₁ first rises through zero at 2.50 eV, but with an ε₂ of 7.0 that is too damped to count as a plasmon. The lowest zero that is sharp, or has little loss, is the plasmon at 15.16 eV.", "For light polarised along c, the ε₂ of the transitions between bands is already over 1 at 0.3 eV, the lowest energy that is looked at, so no onset is given. A clear window, in which it stays under 1 just above the plasmon, is looked for only where the plasmon lies under 5 eV.", "At 633 nm, by axis, ε is 3.5 + 20i across c and −4.9 + 9.6i along c. Depending on the polarisation, it reflects 51% across c and 55% along c, a contrast of 4 points.", "The absorption of a small sphere of it in water has no strong, clear peak between 0.5 and 5 eV, but rises to 48 μm² per μm³ by 5 eV. The sphere's plasmon needs ε₁ near −3.5 and a small ε₂.", "From 0.63 eV to 2.50 eV, ε₁ is negative for one polarisation and positive for another, and that is the widest of several such stretches. But to count as hyperbolic it has to be larger in size than ε₂ in both, and no such range is 0.05 eV wide. Within that stretch it comes nearest at 0.94 eV, where ε is 14 + 26i across c and −50 + 35i along c."]}, "run_times": {"this_property": ["r²SCAN single point with independent-particle optics (10 atoms, 384 k-points, 192-point k-mesh for the optics, 156 bands, k·p interpolation between the k-points): 1.8 min on 4 vCPUs (AMD EPYC)."]}}